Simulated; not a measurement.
{"formula": "CsCrUO6(OH)·H2O", "space_group": "P2_1/c", "property": "relaxed structure and formation energy", "method": {"name": "r²SCAN", "program": "dft", "known_error": "On compounds of Pa to Cm in our tests, with or without rVV10, it missed over 50 measured formation enthalpies by 0.07 to 0.08 eV per atom and 147 volumes by 2.2% on average. Its competing phases and elements may have used any of our builds. Put on one zero, their energies agreed within 0.13 meV per atom in nine of ten, but about one magnetic run in fifty ended in another state."}, "notes": ["The values with spin–orbit coupling rest on a further run, with no atom moved. All the others leave it out. With Pa to Cm we haven't tested the coupling's effect on the formation energy against measurement, and it can differ much between functionals and between programs.", "The hull is built from a list of measured and predicted phases of these elements, in the same method. Most of those were relaxed by a learned potential and then loosely by DFT, which in a few left the potential's cell as it was.", "In our tests the cohesive energies of 22 transition metals missed by 0.4 eV per atom on average, and a compound carries its elements' errors in proportion.", "In our tests the cohesive energies of Th to Cm missed by up to 1 eV per atom.", "The formation energy leaves out zero-point energy, which matters with so much hydrogen.", "A label such as O1 counts that element's sites, in the structure's order.", "Our list of phases has no other structure of this formula, so none was compared.", "Uranium has no stable isotope, so this crystal is radioactive.", "Where empty 5f levels set the gap, that in r²SCAN can be far narrower than a hybrid functional's, and we haven't tested it against measurement.", "With spin–orbit coupling a gap in r²SCAN is usually too narrow, so it needn't be nearer the real one than the gap without."], "caution": "Some of these results are doubtful; see the notes after them.", "values": {"formation_energy_eV_per_atom": -2.087, "energy_above_hull_meV_per_atom": 0, "cohesive_energy_eV_per_atom": 4.9, "band_gap_eV": 2.46, "gap_is_direct": true, "least_direct_gap_eV": 2.46, "density_g_per_cm3": 4.29, "volume_Å3_per_atom": 15.32, "magnetic_order": "none", "formation_energy_with_spin_orbit_eV_per_atom": -2.095, "band_gap_with_spin_orbit_eV": 2.18, "least_direct_gap_with_spin_orbit_eV": 2.18, "dimensions_of_bonding": 3, "is_polar": false, "nearest_neighbours_Å": {"O–H": 0.97, "Cr–O": 1.6, "U–O": 1.79, "Cs–O": 3.07}, "neighbours": {"Cs": "9 O (8 at 3.07 to 3.30 and 1 at 3.73 Å) [2 more O at 4.03 to 4.07 Å]", "Cr": "4 O (1 at 1.60, 2 at 1.65 and 1 at 1.66 Å) [CrO₄ tetrahedron]", "U": "7 O (2 at 1.79 to 1.80 and 5 at 2.33 to 2.39 Å, the nearest two 179° apart) [distorted UO₇ pentagonal bipyramid]", "O1": "2 H at 0.97 Å (106° apart) and 2 Cs at 3.15 and 3.22 Å (Cs–O–Cs 97°)", "O2": "1 Cr at 1.60 Å and 2 Cs at 3.25 and 3.27 Å", "O3": "1 U at 1.79 Å and 2 Cs at 3.07 and 3.73 Å", "O4": "1 U at 1.80 Å and 2 Cs at 3.28 and 3.30 Å", "O5": "1 Cr at 1.65 Å, 1 U at 2.39 Å and 1 Cs at 3.10 Å", "O6 and O8": "1 Cr at 1.65 to 1.66 Å and 1 U at 2.33 to 2.38 Å", "O7": "1 H at 0.97 Å and 2 U at 2.37 and 2.38 Å (U–O–U 112°)", "H1 and H2": "1 O at 0.97 Å, facing 1 O at 1.91 to 1.93 Å (O–H···O 170 to 177°)", "H3": "1 O at 0.97 Å, facing 1 O at 2.02 Å (O–H···O 153°)"}, "shortest_distances_of_other_pairs_Å": {"Cr–U": 3.71, "Cs–Cr": 3.82, "U–U": 3.94}, "lowest_mixture_of_other_formulas": [{"formula": "CsCrUO6", "space_group": "P2_1/c", "share_of_atoms": 0.643, "formation_energy_eV_per_atom": -2.704, "structure_is_from": "the Materials Project"}, {"formula": "H2O", "space_group": "Cmc2_1", "share_of_atoms": 0.321, "formation_energy_eV_per_atom": -1.045, "structure_is_from": "the Materials Project"}, {"formula": "O2", "space_group": "C2/m", "share_of_atoms": 0.036, "formation_energy_eV_per_atom": -0.028, "structure_is_from": "the Materials Project"}], "energy_above_that_mixture_meV_per_atom": -12}, "measured": ["Measured at an unlisted temperature: a = 8.080 Å, b = 12.072 Å, c = 9.380 Å and β = 112.75° (Unruh et al., Journal of Solid State Chemistry, 2011; COD 1563067). The relaxed volume is 1.7% larger. In the measured cell, the relaxed fractional coordinates put every atom but H within 0.21 Å of its measured place, and every H within 0.68 Å. A measured place of H is often rough, above all where it was found with X-rays, which hardly see H and put it too near the atom that it is bonded to.", "Measured: volume 15.07 Å³/atom (296 K, diffraction)."], "structure": {"cell": {"a": 8.373, "b": 11.789, "c": 9.37, "beta": 111.95}, "sites": [["Cs", "4e", 0.0791, 0.2107, 0.4795], ["Cr", "4e", 0.3118, 0.6428, 0.4857], ["U", "4e", 0.4761, 0.5755, 0.1786], ["O", "4e", 0.0445, 0.5948, 0.7677], ["O", "4e", 0.1183, 0.6164, 0.3714], ["O", "4e", 0.2794, 0.5003, 0.1418], ["O", "4e", 0.3288, 0.1535, 0.2874], ["O", "4e", 0.3097, 0.7431, 0.0869], ["O", "4e", 0.3883, 0.5347, 0.6024], ["O", "4e", 0.4138, 0.5836, 0.9091], ["O", "4e", 0.4355, 0.6702, 0.3865], ["H", "4e", 0.0067, 0.0235, 0.7789], ["H", "4e", 0.1684, 0.582, 0.8099], ["H", "4e", 0.4328, 0.6586, 0.8754]], "relaxed_in": "r²SCAN", "before_relaxation": {"source": "a measured one from the Crystallography Open Database", "space_group": "P2_1/c", "cell": {"a": 8.08, "b": 12.072, "c": 9.38, "beta": 112.75}, "sites": [["Cs", "4e", 0.0873, 0.2089, 0.4849], ["Cr", "4e", 0.3253, 0.6445, 0.4908], ["U", "4e", 0.4763, 0.5754, 0.1768], ["O", "4e", 0.0296, 0.5992, 0.7528], ["O", "4e", 0.1243, 0.6188, 0.3739], ["O", "4e", 0.2636, 0.5131, 0.1312], ["O", "4e", 0.3143, 0.1418, 0.2801], ["O", "4e", 0.3213, 0.7423, 0.0902], ["O", "4e", 0.4019, 0.5399, 0.6072], ["O", "4e", 0.4242, 0.5847, 0.9121], ["O", "4e", 0.4537, 0.6698, 0.3913], ["H", "4e", 0.008, 0.025, 0.768], ["H", "4e", 0.139, 0.606, 0.74], ["H", "4e", 0.446, 0.659, 0.895]]}}, "notes_on_the_results": {"notes": ["DFT reaches this structure both by itself and after a learned potential has taken the relaxation's first steps. No distortion of lower symmetry was looked for, except any that an order of spins or orbitals brings, so the crystal may be unstable against one.", "Through its 4 O, Cr shares corners with 3 U. Through its 7 O, U shares an edge with 1 U, and corners with 3 Cr. That count leaves out Cs.", "The formation energy is relative to bcc Cs, antiferromagnetic bcc Cr, α-U, O₂ molecules and H₂ molecules.", "No moments survive from a start with parallel spins.", "The band gap is direct, at the zone-boundary point k = (0.5, 0, 0). The conduction bands are as low at a point near k = (0.42, 0, 0.19), to within 0.01 eV. Here k is in the reciprocal axes of the conventional cell.", "Its band edges weren't searched for again with spin–orbit coupling, so its gap with that may be too wide."]}, "run_times": {"relaxation_and_ground_state": ["The learned potential PET-OMat, first guess at the structure, which DFT may not use (56 atoms): 22 s on 4 vCPUs (AMD EPYC).", "r²SCAN single point, 3 runs (56 atoms): from 23 s (12 k-points, spin-polarised) to 29 s (48 k-points) on 16 vCPUs (AMD EPYC), summing to 79 s.", "r²SCAN single point (56 atoms, 8 k-points): 38 s on 4 vCPUs (AMD EPYC).", "r²SCAN relaxation, 2 runs (56 atoms): 2.8 min (8 k-points, 11 steps) and 2.8 min (12 k-points, 10 steps) on 16 vCPUs (AMD EPYC).", "r²SCAN single point with band energies, 2 runs (56 atoms, 12 k-points): 22 s (bands at 17 k-points) and 47 s (bands at 64 k-points) on 16 vCPUs (AMD EPYC).", "r²SCAN+SOC single point with band energies (56 atoms, 8 k-points, bands at 15 k-points): 45 s on 16 vCPUs (AMD EPYC).", "Together these used 2.4 vCPU-hours."]}}